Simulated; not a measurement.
{"formula": "Y2RuIr3Si4", "space_group": "P-4m2", "property": "plasma frequency and Fermi velocity", "method": {"name": "r²SCAN", "program": "The DFT code and BoltzTraP2 26.3.1", "known_error": "In our tests on 28 metals, its plasma frequencies missed the measured ones by 13% in the median and were mostly too high, most of all in the magnets Fe and FeSn, at 1.7 and 2.6 times the measured."}, "notes": ["BoltzTraP2 interpolated the bands from 312 irreducible k-points. The sums over the Fermi surface are at 300 K, without spin–orbit coupling. The plasma frequency is Drude's, unscreened. All electrons are taken to have one mean free path λ, which isn't calculated. Correlations that make electrons heavier are left out."], "structure": {"cell": {"a": 4.157, "c": 9.597}, "sites": [["Y", "2g", 0, 0.5, 0.2506], ["Ru", "1a", 0, 0, 0], ["Ir", "1b", 0.5, 0.5, 0], ["Ir", "2g", 0, 0.5, 0.6276], ["Si", "1c", 0.5, 0.5, 0.5], ["Si", "1d", 0, 0, 0.5], ["Si", "2g", 0, 0.5, 0.8755]], "relaxed_in": "r²SCAN", "starting_structure": "a calculated one from the Alexandria database"}, "values": {"plasma_frequency_eV": 4.2, "rms_fermi_velocity_1e5_m_per_s": 5.15, "resistivity_times_mean_free_path_1e-16_ohm_m2": 15.4, "lowest_plasma_frequency_eV": 2.12, "highest_plasma_frequency_eV": 4.92, "resistivity_times_mean_free_path_along_best_axis_1e-16_ohm_m2": 11.3, "resistivity_times_mean_free_path_along_worst_axis_1e-16_ohm_m2": 52.3}, "ground_state": {"method": "r²SCAN", "program": "dft", "energy_above_hull_meV_per_atom": 47, "magnetic_order": "none"}, "notes_on_the_results": {"notes": ["The plasma frequency is 4.92 eV in the ab plane and 2.12 along c, with a root mean square of 4.20. On their own k-mesh, these sums have 0.42 states per eV and atom at the Fermi level.", "The resistivity times λ is 11.3 × 10⁻¹⁶ Ω m² in the ab plane and 52.3 along c, with a harmonic mean of 15.4."]}, "run_times": {"this_property": ["r²SCAN single point with band energies (10 atoms, 256 k-points, bands at 56 k-points): 19 s on 4 vCPUs (AMD EPYC).", "r²SCAN single point with band energies, 4 runs (10 atoms, 256 k-points): from 12 s (bands at 126 k-points) to 28 s (bands at 320 k-points) on 16 vCPUs (AMD EPYC), summing to 74 s.", "BoltzTraP2, band interpolation and Boltzmann transport, 3 runs (10 atoms, 9 bands): from 4 s (56 irreducible k-points) to 5 s (312 irreducible k-points) on 4 vCPUs (Intel Xeon), summing to 13 s.", "Together these used 22 vCPU-minutes."]}}